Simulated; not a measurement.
{"formula": "C16H10O10Zn2", "space_group": "P-1", "property": "refractive index and optical absorption", "method": {"name": "r²SCAN+rVV10 by independent particles, moved to HSE06's gap, without excitons, local fields, phonons or spin–orbit coupling", "program": "dft", "known_error": "In our tests on 54 crystals with direct gaps over 1.2 eV, it missed the refractive index measured below the gap by 3% on average, while Abbe numbers were about a quarter too high, and absorption near the edge was often only half the measured."}, "notes": ["Local fields would lower the index and the absorption most for light polarised perpendicular to its layers. In our tests on four layered semiconductors, that index less the one within the layers was 0.2 to 0.6 too high, so a large birefringence may be half the real one, and a small one many times too small or of the wrong sign.", "The onsets share the error of HSE06's gap. In our tests on 150 semiconductors to which it gave 1 to 4 eV, HSE06 missed the measured gap by 0.3 eV on average, and was up to about 1 eV too narrow in ionic ones.", "Coordinates of k are in the reciprocal axes of the conventional cell.", "The remaining notes are on the crystal's structure and ground state.", "The gap in r²SCAN+rVV10 is typically 20 to 30% too narrow, by our tests."], "structure": {"cell": {"a": 4.753, "b": 6.597, "c": 11.752, "alpha": 83.16, "beta": 86.19, "gamma": 85.34}, "sites": [["Zn", "2i", 0.0562, 0.2578, 0.1378], ["H", "2i", 0.0635, 0.7904, 0.0626], ["H", "2i", 0.1223, 0.1563, 0.4678], ["H", "2i", 0.1426, 0.7002, 0.6348], ["H", "2i", 0.2811, 0.2008, 0.9397], ["H", "2i", 0.4397, 0.9751, 0.6071], ["C", "2i", 0.0995, 0.4442, 0.5404], ["C", "2i", 0.1924, 0.2387, 0.5338], ["C", "2i", 0.2028, 0.5404, 0.6273], ["C", "2i", 0.3529, 0.8939, 0.2135], ["C", "2i", 0.375, 0.1352, 0.6117], ["C", "2i", 0.3839, 0.4373, 0.7062], ["C", "2i", 0.4721, 0.2309, 0.6992], ["C", "2i", 0.498, 0.4414, 0.2114], ["O", "2i", 0.0967, 0.2585, 0.9722], ["O", "2i", 0.1736, 0.0287, 0.25], ["O", "2i", 0.2376, 0.4748, 0.1965], ["O", "2i", 0.352, 0.6973, 0.8348], ["O", "2i", 0.3928, 0.8675, 0.1093]], "relaxed_in": "r²SCAN+rVV10", "starting_structure": "a measured one from the Crystallography Open Database"}, "values": {"refractive_index_at_long_wavelengths": 1.86, "electronic_permittivity": 3.46, "refractive_index_at_589_nm": 1.95, "refractive_index_at_589_nm_by_polarisation": {"at 44° from a": 1.6, "at 33° from b": 1.96, "at 46° from a": 2.22}, "birefringence_at_long_wavelengths": 0.491, "birefringence_at_589_nm": 0.62, "abbe_number": 12, "onset_of_direct_absorption_at_1_per_μm_eV": 3.52, "onset_above_band_gap_eV": 0.0, "onset_of_direct_absorption_at_10_per_μm_eV": 3.52, "direct_absorption_at_589_nm_per_μm": 0, "efficiency_of_an_ideal_solar_cell_0.5_μm_thick_by_direct_absorption_percent": 1.2}, "ground_state": {"method": "r²SCAN+rVV10", "program": "dft", "energy_above_hull_meV_per_atom": 158, "magnetic_order": "none"}, "notes_on_the_results": {"notes": ["Every transition is moved up by 0.67 eV, which makes the least direct gap 3.52 eV, as in HSE06. That is also its band gap.", "The transition across r²SCAN+rVV10's least direct gap, at the zone-boundary point k = (0.5, 0.5, 0), is allowed: its Kane energy 2|p|²/m is 1.97 eV, as a mean over polarisations.", "Some polarisation reaches 1 per μm at 3.52 eV, and at 4.67 eV all of them do, a spread of 1.15 eV. The first polarisation lies at 41° from a and the last at 46° from a, 87° apart.", "Up to 11 eV, the mean ε₂, smoothed, has peaks of 3.5 at 3.7 eV, 2.5 at 5.1 eV, 1.9 at 6.5 eV and 2.0 at 8.2 eV.", "The remaining notes are on the crystal's structure and ground state.", "Its volume ends 6% smaller than in the measured structure from which it began. The calculation leaves out thermal and zero-point expansion."]}, "run_times": {"this_property": ["HSE06 single point with band energies (38 atoms, 30 k-points, bands at 6 k-points): 44 s on 16 vCPUs (AMD EPYC).", "r²SCAN+rVV10 single point with independent-particle optics, 2 runs (38 atoms, 48 k-points): 20 s (1 k-point for the optics, 53 empty bands) and 7.2 min (90 empty bands) on 16 vCPUs (AMD EPYC).", "Together these used 2.2 vCPU-hours."]}}